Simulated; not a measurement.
{"formula": "CsNaTiO3", "space_group": "Cmcm", "property": "electronic permittivity and Born charges", "method": {"name": "HSE06 perturbation theory, with the ions held, on the structure from r²SCAN", "program": "dft", "known_error": "In our tests of HSE06 on 19 crystals without moments, the electronic permittivity was typically 2% from the measured one, and at worst 35% too low."}, "notes": ["The indices and the reflectance, at normal incidence, hold well below the gap and above the vibrations, and the polarisability is by Clausius and Mossotti's relation. A single permittivity is a mean over directions, and the single index and the reflectance follow from the mean electronic permittivity. The principal indices are listed lowest first, and the birefringence is their spread.", "Tensors have x along a and y in the plane of a and b, and a Born tensor is that of the atom at its site's listed position, with a row for each direction of the field. An element's sites are numbered in the structure's order.", "The structure's stability wasn't tested in HSE06.", "The remaining notes are on the crystal's structure and ground state.", "In a wide-gap oxide of Ti, V, Nb, Ta, Mo or W, the gap in r²SCAN is typically 0 to 15% below the measured edge of absorption, by our tests."], "values": {"electronic_permittivity": 3.27, "refractive_index": 1.81, "principal_refractive_indices": [1.72, 1.802, 1.902], "birefringence": 0.182, "reflectance_below_the_gap": 0.083, "electronic_polarisability_Å3_per_formula_unit": 9.75, "electronic_permittivity_tensor": [[2.96, 0, 0], [0, 3.25, 0], [0, 0, 3.62]], "born_charges_e": [{"site": "Cs", "mean": 1.38, "tensor": [[1.46, 0, 0], [0, 1.21, 0], [0, 0, 1.46]]}, {"site": "Na", "mean": 1.22, "tensor": [[1.36, 0, 0], [0, 1.23, 0], [0, 0, 1.07]]}, {"site": "Ti", "mean": 3.76, "tensor": [[2.58, 0, 0], [0, 3.34, 0], [0, 0, 5.38]]}, {"site": "O1", "mean": -2.0, "tensor": [[-1.39, 0, 0], [0, -3.04, 0], [0, 0, -1.58]]}, {"site": "O2", "mean": -2.18, "tensor": [[-2.0, 0, 0], [0, -1.37, -0.54], [0, -0.79, -3.16]]}]}, "structure": {"cell": {"a": 6.007, "b": 11.207, "c": 5.627}, "sites": [["Cs", "4c", 0, 0.2317, 0.25], ["Na", "4c", 0, 0.9265, 0.25], ["Ti", "4c", 0, 0.5484, 0.25], ["O", "4c", 0, 0.7045, 0.25], ["O", "8e", 0.2885, 0, 0]], "relaxed_in": "r²SCAN", "starting_structure": "a calculated one from the Materials Project"}, "ground_state": {"method": "r²SCAN", "program": "dft", "energy_above_hull_meV_per_atom": 0, "magnetic_order": "none"}, "run_times": {"this_property": ["HSE06 single point (12 atoms, 16 k-points): 8 s on 16 vCPUs (AMD EPYC).", "HSE06 DFPT permittivity and Born charges with their ground state (12 atoms, 16 k-points, further k-points of its own for the field's response): 32 s on 16 vCPUs (AMD EPYC).", "Together these used 11 vCPU-minutes."]}}